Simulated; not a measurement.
{"property": "capture of carriers at a defect's level", "host": "monoclinic HfO₂", "formula": "HfO2", "space_group": "P2_1/c", "defect": "Tc on a site of Hf", "symbol": "Tc_Hf", "level": "(-3/-4)", "method": "Every value is calculated by DFT, and not measured, in our plane-wave PAW DFT code. Each is under its method's name: the screened hybrid HSE06; DD-r²SCAN, which is r²SCAN with a share of 1/ε∞ = 0.22 of unscreened exact exchange; the middle-range hybrid HISS; or plain r²SCAN, whose gap is too narrow. The cell has 144 sites, on r²SCAN's lattice, with one mean-value k-point and smooth cutoffs centred on 510 eV (HSE06 and HISS) and 540 eV (DD-r²SCAN and r²SCAN). Each charge's start came from a search of many sites, shapes and spins in r²SCAN and HSE06. HSE06 relaxed those starts. To find two states that a downhill path joins, one charge's structure is then given the other charge and relaxed. Each method relaxed both states at those spins, and followed each along the line through the minima, with closed shells kept unpolarised. Lower electronic states were searched for at both minima's structures, and not at the other points. The points take a looser SCF tolerance than the default, which moved a test's energy by under 0.2 meV. Where the carrier leaves its orbital on the defect, the difference of the two curves is extended as a straight line. Levels have Kumagai and Oba's correction (Phys. Rev. B 89, 195205), and count from that method's own band edges. The ions beyond the cell are added, as a second vibration that a point charge displaces, to the relaxation energies, Huang–Rhys factors, light, barriers and cross-sections. Cross-sections follow Alkauskas, Yan and Van de Walle (Phys. Rev. B 90, 075202), on each method's anharmonic curves. All take HSE06's electron–phonon coupling with the bands within 26 meV of the edge, uncorrected for the cell's charge, and a point charge's Sommerfeld factor at HSE06's harmonic mean mass. That analysis is by our own code. There is no spin–orbit coupling, dispersion term, vibrational entropy or narrowing of the gap by vibrations.", "lab_check": {"result": "This kind missed most of the marks that were set before it was compared with measurements. Only its levels passed. The figures are HSE06's, mostly for Si, Ge and GaN, and no gate oxide or silicon nitride was checked.", "levels": "Passed in HSE06 and DD-r²SCAN, and missed in the other two. 55 of 57 were found, and missed by 0.13 eV on average (10% of the gap), and by up to 0.67. DD-r²SCAN's missed by 0.13, HISS's by 0.18 and r²SCAN's by 0.28. Differences within a host missed by 0.14 eV, which is 90% of their mean size, though those over 0.2 eV had the right sign in 93% of pairs. The only three in oxides (Ga₂O₃ and ZnO) were all about 0.4 eV too shallow (34 to 71% of their depth). HSE06's gaps of GaN and AlN are 8% too narrow, and the other hybrids' 5 to 16% too wide. Oxides' gaps may be further off.", "relaxation_energies": "Missed. 20 were too large by 0.17 eV on average (53% of the measured mean), as an offset and not a factor, and the other hybrids' were larger still. In GaN about 0.07 eV of that comes from how the measured ones are defined. Changes within a host were good to 28%, and those over 0.1 eV had the right sign in 96% of pairs. Ten phonon energies were 37% too low, largely as they leave out the ions beyond the cell.", "light": "Missed. All 16 energies were too low, by 0.45 eV on average (17%; DD-r²SCAN's missed by 12% and HISS's by 11%) and by up to 1.3 in ZnO, though changes over 0.2 eV within a host all had the right sign. Ten widths in GaN were within 11% on average, but their order was unreliable.", "cross_sections": "Missed badly. 30 of 44 got a value. The 16 that release under three times their relaxation energy were off by a median factor of 10, and by up to 10⁵. The other 14 were off by a median factor of about 6,000, and by up to 10¹⁰ or more, nearly all too low, as were all 7 at attractive centres.", "barriers": "Missed. The cross-sections' own had a value for only 11, which missed by 0.02 eV on average, or as much as their size. Of the 16 classical barriers on the curves, 8 were under 0.1 eV, and the rest were 0.12 to 2.3 eV. So a high barrier or a small cross-section here doesn't show that the real capture is slow."}, "known_error": "A random sample, of 69 levels of 25 defects, was repeated in HSE06 in a cell about twice as large, at one k-point. In gaps over 2 eV the levels moved by 0.3% of the gap on average, the relaxation energies by 1.5% of their mean and the barriers by 5% of theirs. In narrower gaps those were 1.3%, 7% and 27%, the last mostly in a few cases. Cross-sections typically moved under twofold, but at worst by over 10⁵ (in Ge). By the later, fuller set of those repeats, about one in nine distances between the minima, and one in seven Huang–Rhys factors, moved by 10% or more. Searching 26 crossings in all coordinates changed their barriers by about 20% of their mean, and lowered 5 by over 0.1 eV. In a small cell, VASP's HSE06 repeated 172 sums of the two relaxation energies to 0.3% of their mean in the wider gaps, and to 0.5% in the narrower. In one more it ended in another electronic state, and was 55% higher. A barrier that rests on an extended curve is rough. Searching 47 defects again, with three times the random moves, found a state that was over 0.1 eV lower at 5 of their 154 stable charges (3%), all in oxides.", "definitions": "Q is the mass-weighted distance along the straight line from the higher charge's minimum (x = 0) to the lower's (x = 1). A charge's relaxation energy is its energy at the other's structure above its own minimum. Its phonon energy is from the cell's curvature along Q about that minimum, and its Huang–Rhys factor counts the phonons in its relaxation. A barrier on the curves is the least classical energy at which the two states meet, with the carrier at its band's edge. Tunnelling or a crossing off the line can make a real activation energy far lower, and a repulsive centre's field adds to it. Marcus's is (released − λ)²/4λ, for the mean relaxation energy λ, where the two are within twofold. A capture is inverted if it releases more than the final charge's relaxation energy. Light's energies are vertical ones, between the level and that band's edge. They're given where they lie in the gap and both charges keep the carrier on the defect, and don't show that it glows. A width is at half height, for a Gaussian. It takes one vibration along the line for all those in the cell, and so is narrower than they would give wherever soft and stiff ones both take part. A cross-section is for direct capture by many phonons alone, into one final structure, and is the coefficient over √(3kT/m), with the density-of-states mass. It leaves out capture through excited or hydrogen-like states, other vibrations, Auger capture and light, so a real one can be far larger. The carrier is taken to be in its band, though many oxides trap holes by themselves. A host's atom between the sites, with an empty site beside it, has sometimes just swung aside by about 1 Å, with its bonds whole. A small v is a vacancy.", "notes_with_values_in_HSE06_unless_they_name_another_method": ["In this host HSE06 traps a hole with no defect, about 0.11 eV from its band's edge. So a defect binds one only by as much as its level is deeper than that.", "Some of these results are doubtful; see the notes after them."], "band_gap_eV": {"HSE06": 5.72, "DD-r²SCAN": 6.58, "HISS": 6.58, "r²SCAN": 4.59}, "level_above_valence_band_eV": {"HSE06": 3.96, "DD-r²SCAN": 4.3, "HISS": 4.63, "r²SCAN": 3.11}, "distance_between_the_minima_u½Å": {"HSE06": 3.07, "DD-r²SCAN": 3.13, "HISS": 2.95, "r²SCAN": 3.05}, "longest_move_of_an_atom_Å": {"HSE06": 0.18, "DD-r²SCAN": 0.18, "HISS": 0.17, "r²SCAN": 0.18}, "part_of_each_relaxation_energy_from_ions_beyond_the_cell_eV": 0.28, "states": [{"charge": -3, "net_spin_μB": 0, "structure_in_HSE06": "One O lies between the sites, with 3 Hf at 2.03 to 2.39 Å and 3 O at 2.43 to 2.54 Å. One O lies between the sites, with 4 Hf at 2.09 to 2.34 Å and 5 O at 2.44 to 2.69 Å. One Tc lies 0.49 Å from a 7-fold site of Hf, with 4 O at 1.93 to 2.29 Å and 2 Hf at 2.67 to 2.82 Å. A 3-fold site of O is empty, 3.98 Å from the O, 1.73 Å from the O and 1.66 Å from the Tc. A 3-fold site of O is empty, 1.20 Å from the O, 1.26 Å from the O and 4.32 Å from the Tc. The two empty sites are 2.79 Å apart.", "relaxation_energy_eV": {"HSE06": 1.01, "DD-r²SCAN": 1.06, "HISS": 1.03, "r²SCAN": 0.95}, "phonon_energy_meV": {"HSE06": 26, "DD-r²SCAN": 26, "HISS": 26, "r²SCAN": 25}, "Huang_Rhys_factor": {"HSE06": 31.0, "DD-r²SCAN": 33.0, "HISS": 32.0, "r²SCAN": 30.0}}, {"charge": -4, "net_spin_μB": 1, "structure_in_HSE06": "One O lies between the sites, with 3 Hf at 2.04 to 2.34 Å and 4 O at 2.41 to 2.63 Å. One O lies between the sites, with 4 Hf at 2.11 to 2.24 Å and 5 O at 2.43 to 2.69 Å. One Tc lies 0.53 Å from a 7-fold site of Hf, with 4 O at 2.02 to 2.20 Å and 2 Hf at 2.61 to 2.70 Å. A 3-fold site of O is empty, 4.03 Å from the O, 1.79 Å from the O and 1.62 Å from the Tc. A 3-fold site of O is empty, 1.25 Å from the O, 1.22 Å from the O and 4.25 Å from the Tc. The two empty sites are 2.79 Å apart.", "relaxation_energy_eV": {"HSE06": 1.06, "DD-r²SCAN": 1.1, "HISS": 1.07, "r²SCAN": 0.99}, "phonon_energy_meV": {"HSE06": 27, "DD-r²SCAN": 27, "HISS": 28, "r²SCAN": 26}, "Huang_Rhys_factor": {"HSE06": 32.0, "DD-r²SCAN": 33.0, "HISS": 31.0, "r²SCAN": 31.0}}], "electron_capture": {"reaction": "Tc_Hf(-3) + e⁻ → Tc_Hf(-4)", "centre": "repulsive", "energy_released_eV": {"HSE06": 1.76, "DD-r²SCAN": 2.28, "HISS": 1.94, "r²SCAN": 1.48}, "barrier_on_the_curves_eV": {"r²SCAN": 0.06}, "Marcus's_barrier_eV": {"HSE06": 0.13, "DD-r²SCAN": 0.33, "HISS": 0.19, "r²SCAN": 0.07}, "emitted_light_eV": {"HSE06": 0.7, "DD-r²SCAN": 1.18, "HISS": 0.87, "r²SCAN": 0.48}, "its_width_at_0_K_eV": {"HSE06": 0.49, "DD-r²SCAN": 0.5, "HISS": 0.5}, "absorbed_light_that_frees_the_carrier_eV": {"HSE06": 2.77, "DD-r²SCAN": 3.33, "HISS": 2.97, "r²SCAN": 2.43}, "doubts_on_the_cross_section": "A point charge overstates the repulsion of so heavy or weakly screened a carrier.", "direct_multiphonon_cross_section_at_300_K_cm²": {"HSE06": 2.5e-22, "DD-r²SCAN": 2.9e-24, "HISS": 7.2e-23, "r²SCAN": 7.7e-22}, "its_range_among_the_hybrids_in_decades": 1.9, "in_HSE06": {"coupling_eV_per_u½Å": 0.03, "coupling_taken_at": "Tc_Hf(-3)", "Sommerfeld_factor_at_300_K": 4.6e-06, "coefficient_at_300_K_cm³_per_s": 2.3e-15, "cross_section_cm²": {"150 K": 1.8e-24, "450 K": 3.2e-21}, "its_activation_energy_near_300_K_eV": 0.17}}, "hole_capture": {"reaction": "Tc_Hf(-4) + h⁺ → Tc_Hf(-3)", "centre": "attractive", "energy_released_eV": {"HSE06": 3.96, "DD-r²SCAN": 4.3, "HISS": 4.63, "r²SCAN": 3.11}, "barrier_rests_on_an_extended_curve_in": "HSE06, DD-r²SCAN, HISS and r²SCAN", "barrier_on_the_curves_eV": {"HSE06": "over 2.5", "DD-r²SCAN": "over 2.5", "HISS": "over 2.5"}, "Marcus's_barrier_eV": {"HSE06": 2.07, "DD-r²SCAN": 2.41, "HISS": "over 2.5", "r²SCAN": 1.18}, "emitted_light_eV": {"HSE06": 2.95, "DD-r²SCAN": 3.25, "HISS": 3.6, "r²SCAN": 2.16}, "its_width_at_0_K_eV": {"HSE06": 0.47, "DD-r²SCAN": 0.48, "HISS": 0.49, "r²SCAN": 0.46}, "absorbed_light_that_frees_the_carrier_eV": {"HSE06": 5.02, "DD-r²SCAN": 5.4, "HISS": 5.7, "r²SCAN": 4.1}, "doubts_on_the_cross_section": "In HSE06 the capture releases over three times its relaxation energy, where one vibration gives far too little, and other routes usually take over. An attractive centre often captures much faster through its hydrogen-like states.", "direct_multiphonon_cross_section_at_300_K_cm²": {"HSE06": "under 1e-24", "DD-r²SCAN": "under 1e-24", "HISS": "under 1e-24", "r²SCAN": "under 1e-24"}, "in_HSE06": {"coupling_eV_per_u½Å": 0.0079, "coupling_taken_at": "Tc_Hf(-3)", "Sommerfeld_factor_at_300_K": 60.0}}, "agreement_between_methods": {"the_level_lies": {"in the gap's upper half": "HSE06, DD-r²SCAN, HISS and r²SCAN"}, "the_lower_barrier_on_the_curves_is": {"the electron's": "HSE06, DD-r²SCAN, HISS and r²SCAN"}, "the_electron's_capture_is": {"inverted": "HSE06, DD-r²SCAN, HISS and r²SCAN"}, "the_hole's_capture_is": {"inverted": "HSE06, DD-r²SCAN, HISS and r²SCAN"}, "range_of_λ_among_the_hybrids_as_percent_of_its_mean": 4}, "atoms_in_HSE06": {"orbital_that_takes_the_carrier": "By Löwdin's projections at x = 0.5 and one k-point, which can make like atoms differ, it has 74% on Tc1 (mostly d) and 6% on O3 (mostly p), and 1% on the half of the atoms that is furthest from the defect.", "bonds_and_near_distances_that_change_most_Å_from_-3_to_-4": ["O9–Hf3 2.408 → 2.638", "Hf3–Tc1 2.821 → 2.607", "O4–Tc1 1.941 → 2.082", "Hf2–O2 2.337 → 2.240", "Hf6–O5 2.162 → 2.074", "O6–Tc1 2.287 → 2.202"], "columns": "atom | place at x = 0, in Å from the defect's middle | move to x = 1, in Å | moments at x = 0 and 1, in μB | Bader charges likewise", "nearest_atoms": ["O1 | -0.44 0.96 2.37 | -0.01 0.01 0.04 | 0.00 0.00 | -1.34 -1.34", "O2 | 0.33 -0.29 0.43 | 0.04 0.02 0.06 | 0.00 -0.01 | -1.39 -1.39", "Tc1 | -0.17 -0.81 -2.81 | -0.09 -0.03 0.09 | 0.00 0.92 | 0.90 0.61", "Hf1 | 1.73 -1.22 -0.98 | 0.04 -0.03 0.00 | 0.00 -0.02 | 2.54 2.52", "Hf2 | 1.39 1.42 1.60 | -0.03 -0.01 -0.02 | 0.00 0.00 | 2.75 2.75", "Hf3 | -0.80 1.02 -0.75 | 0.06 -0.10 -0.10 | 0.00 -0.06 | 2.56 2.40", "Hf4 | -1.12 -0.95 2.02 | 0.00 0.01 0.00 | 0.00 0.00 | 2.75 2.75", "O3 | 1.26 -2.11 -2.82 | 0.09 0.07 -0.04 | 0.00 0.04 | -1.26 -1.29", "O4 | 0.74 0.53 -3.87 | 0.01 0.01 -0.04 | 0.00 0.03 | -1.27 -1.32", "O5 | -1.96 0.07 -2.26 | -0.17 0.04 -0.02 | 0.00 0.02 | -1.36 -1.37", "O6 | -1.43 -2.53 -1.99 | -0.01 -0.02 -0.02 | 0.00 0.01 | -1.38 -1.38", "Hf5 | -1.55 1.11 4.47 | 0.00 0.00 0.00 | 0.00 0.00 | 2.76 2.76", "O7 | -0.63 -0.67 4.16 | -0.01 -0.01 0.01 | 0.00 0.00 | -1.35 -1.35", "O8 | -2.33 0.07 0.36 | 0.03 0.00 0.00 | 0.00 0.00 | -1.41 -1.42", "O9 | -1.89 2.72 0.56 | -0.04 0.05 0.04 | 0.00 0.00 | -1.41 -1.40", "Hf6 | -2.58 1.56 -3.70 | 0.00 0.00 0.01 | 0.00 0.01 | 2.77 2.76"]}, "curves_in_HSE06": {"columns": "x | Q in u½Å | the cell's energy in eV above its own minimum, of Tc_Hf(-3) | of Tc_Hf(-4). Brackets mark a point that the curve leaves out, as one charge's electrons are changing their state there or before it, and a dash one that wasn't obtained.", "points": ["-1.78 | -5.46 | 2.628 | –", "-1.33 | -4.08 | 1.416 | (3.765)", "-0.88 | -2.71 | 0.608 | 2.657", "-0.43 | -1.32 | 0.143 | 1.564", "0.00 | 0.00 | 0.000 | 0.777", "0.25 | 0.77 | 0.047 | 0.442", "0.50 | 1.54 | 0.187 | 0.199", "0.75 | 2.30 | 0.412 | 0.051", "1.00 | 3.07 | 0.724 | 0.000", "1.42 | 4.36 | 1.448 | 0.149", "1.84 | 5.64 | 2.426 | 0.615", "2.24 | 6.89 | (3.648) | 1.415", "2.66 | 8.16 | – | 2.613"]}, "host_crystal": {"primitive_cell_Å": ["5.1136 0.0000 -0.0068", "0.0000 5.1816 0.0000", "-0.8647 0.0000 5.2237"], "supercell_matrix": [[-1, 2, -1], [1, 2, 1], [2, -1, -1]], "nearest_image_Å": 12.4, "means_over_directions_in_r²SCAN": {"optical_permittivity": 4.55, "static_permittivity": 17.6, "mean_longitudinal_optical_phonon_meV": 83}, "masses_of_one_band_and_valley_in_HSE06": {"electron": {"density_of_states": 1.6, "harmonic_mean": 1.3}, "hole": {"density_of_states": 3.1, "harmonic_mean": 2.7}}}, "notes_on_the_results": {"notes_with_values_in_HSE06_unless_they_name_another_method": ["This Tc_Hf(-3) lies 1.19 eV above the lowest that was found at that charge, and so is metastable. The level between the two charges' lowest states is at 5.15 eV from the valence band's edge.", "Tc_Hf(-3) is never the lowest charge (a negative U), by at least 0.14 eV: -2 and -5 are equal at 5.19 eV from the valence band's edge.", "At its own structure Tc_Hf(-3) has a lower electronic state than the one whose values are given: by 0.38 eV in HSE06 (net spin 2 μB), 0.59 eV in DD-r²SCAN (net spin 2 μB), 0.65 eV in HISS (net spin 2 μB) and 0.36 eV in r²SCAN (net spin 2 μB).", "At the other charge's structure Tc_Hf(-3) has a lower electronic state than the one whose values are given: by 0.67 eV in HSE06 (net spin 2 μB), 0.91 eV in DD-r²SCAN (net spin 2 μB), 0.79 eV in HISS (net spin 2 μB) and 0.67 eV in r²SCAN (net spin 2 μB).", "Tc_Hf(-4) is never the lowest charge (a negative U), by at least 0.10 eV: -2 and -5 are equal at 5.19 eV from the valence band's edge."]}, "run_times": ["HSE06 relaxation and search for lower electronic states in our DFT code, 4 runs (144 atoms): 39 to 120 s each on one H200.", "HSE06 in our DFT code: both charges' relaxations, the points of both curves, and the searches for lower electronic states (144 atoms): 297 s on one H200.", "HSE06 relaxation of the perfect supercell, and band edges in the primitive cell, in our DFT code (144 atoms): 19 s on one H200.", "HSE06 electron–phonon couplings with the band edges in our DFT code (144 atoms): 84 s on one H200.", "DD-r²SCAN in our DFT code: both charges' relaxations, the points of both curves, and the searches for lower electronic states (144 atoms): 388 s on one H200.", "DD-r²SCAN relaxation of the perfect supercell, and band edges in the primitive cell, in our DFT code (144 atoms): 17 s on one H200.", "HISS in our DFT code: both charges' relaxations, the points of both curves, and the searches for lower electronic states (144 atoms): 435 s on one H200.", "HISS relaxation of the perfect supercell, and band edges in the primitive cell, in our DFT code (144 atoms): 49 s on one H200.", "r²SCAN in our DFT code: both charges' relaxations, the points of both curves, and the searches for lower electronic states (144 atoms): 987 s on 32 vCPUs (AMD EPYC).", "r²SCAN relaxation of the perfect supercell, and band edges in the primitive cell, in our DFT code (144 atoms): 20 s on 32 vCPUs (AMD EPYC)."]}